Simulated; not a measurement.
{"formula": "PdC10N2H10Cl6", "space_group": "P-1", "property": "Bader charges", "method": {"name": "r²SCAN+rVV10, with Bader's analysis of the density", "program": "our DFT code", "known_error": "In our tests on over 100 crystals, our DFT code's and VASP's mean charges of an element differed by 0.01 e in the median, and by about 0.3 e at most, in perchlorates, where our DFT code's match a calculation with all the electrons."}, "notes": ["Sites are numbered by element in the order of the structure's list, and are given only where an element's atoms differ by 0.05 e or more.", "A Bader charge is not an oxidation state: in a salt it's usually smaller, and in an alloy it also counts how the atoms share the space.", "Our own script averages the atoms' charges, and gives any maximum of the density on a bond between two like atoms of a non-metal or metalloid to those atoms.", "The remaining notes are on the crystal's structure and ground state.", "In a crystal of molecules, the gap in r²SCAN+rVV10 was typically 35 to 45% narrower than by G₀W₀ in our tests."], "values": {"mean_charges_e": {"N": -1.36, "H": 0.23, "Pd": 0.66, "C": 0.24, "Cl": -0.44}, "charges_of_unlike_sites_e": {"H1": 0.16, "H2": 0.16, "H3": 0.52, "H4": 0.17, "H5": 0.14, "C1": 0.5, "C2": 0.05, "C3": 0.06, "C4": 0.53, "C5": 0.07, "Cl1": -0.57, "Cl2": -0.57, "Cl3": -0.19}, "mean_basin_volumes_Å3": {"N": 13.6, "H": 5.1, "Pd": 18.1, "C": 9.7, "Cl": 31.1}}, "structure": {"cell": {"a": 6.833, "b": 7.185, "c": 8.582, "alpha": 111.91, "beta": 93.11, "gamma": 95.44}, "sites": [["N", "2i", 0.2151, 0.647, 0.2304], ["H", "2i", 0.0905, 0.6232, 0.4372], ["H", "2i", 0.175, 0.9945, 0.6106], ["H", "2i", 0.1773, 0.4944, 0.1605], ["H", "2i", 0.346, 0.6771, 0.0289], ["H", "2i", 0.4361, 0.0528, 0.1812], ["Pd", "1a", 0, 0, 0], ["C", "2i", 0.1652, 0.7266, 0.3888], ["C", "2i", 0.2098, 0.9305, 0.481], ["C", "2i", 0.3025, 0.0493, 0.4034], ["C", "2i", 0.3119, 0.7571, 0.1564], ["C", "2i", 0.3579, 0.9633, 0.2407], ["Cl", "2i", 0.1085, 0.7347, 0.7842], ["Cl", "2i", 0.2124, 0.2272, 0.936], ["Cl", "2i", 0.3479, 0.3059, 0.5117]], "relaxed_in": "r²SCAN+rVV10", "starting_structure": "a measured one from the Crystallography Open Database"}, "ground_state": {"method": "r²SCAN+rVV10", "program": "our DFT code", "energy_above_hull_meV_per_atom": 200, "magnetic_order": "none"}, "notes_on_the_results": {"notes": ["The basins leave out 2% of the cell, where the density is under 0.001 electrons per bohr³."]}, "run_times": {"this_property": ["Our DFT code, r²SCAN+rVV10 single point with Bader charges (29 atoms, 120 k-points): 31 s on 16 vCPUs (AMD EPYC)."]}}